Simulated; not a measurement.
{"formula": "CaCo2Mn4O12", "space_group": "C2", "property": "magnetic ordering temperature, exchange couplings and magnons", "method": {"name": "r²SCAN+U+rVV10 (U = 2.3 eV on Co and 1.7 eV on Mn) fit to collinear orders' energies, with a classical Monte Carlo", "program": "The DFT code and UppASD 6.0.2", "known_error": "On oxides and fluorides with a U it was mostly too low, and came within a quarter of the measured ordering temperature for 7 of 9 in our first test but only 1 of 11 in a second, where it gave 0.1 to 2 times the measured one, and it was far too high for a ferromagnetic iodide."}, "notes": ["These values belong to the calculated collinear order, which may well not be the real one, and another order would have others.", "The couplings are from the energies of collinear orders, with the relaxed crystal held. 22 runs were made, in cells of up to 38 atoms. The k-meshes have 24 to 50 points.", "The Curie–Weiss temperature is much rougher than an ordering temperature, and can have the wrong sign where couplings compete.", "A coupling's neighbours are the number of such pairs that an atom of its first site has, on average.", "With the same couplings, quantum spins S would have mean-field and Curie–Weiss temperatures (S + 1)/S times as large as these classical ones.", "With a U the couplings and magnons may still be too strong. Classical spins order too low, which can hide that in the temperature.", "An element's sites are numbered as they come in the structure.", "The remaining notes are on the crystal's structure and ground state.", "In our tests on oxides, the gap in r²SCAN with a U missed measured ones by 0.5 eV on average, and was about as often too wide as too narrow.", "r²SCAN+U+rVV10 can choose the wrong magnetic order, or give one to a crystal that really has none."], "caution": "Some of these results are doubtful; see the notes after them.", "structure": {"cell": {"a": 8.488, "b": 4.894, "c": 10.087, "beta": 98.64}, "sites": [["Ca", "2a", 0, -0.0064, 0], ["Co", "4c", 0.2101, 0.1558, 0.2733], ["Mn", "4c", 0.0435, 0.6535, 0.2781], ["Mn", "4c", 0.1239, 0.1556, 0.722], ["O", "4c", 0.0235, 0.3198, 0.1728], ["O", "4c", 0.0599, 0.9887, 0.3695], ["O", "4c", 0.1065, 0.4888, 0.63], ["O", "4c", 0.1382, 0.8256, 0.8278], ["O", "4c", 0.1898, 0.8208, 0.1728], ["O", "4c", 0.2268, 0.4889, 0.37]], "relaxed_in": "r²SCAN+U+rVV10 (U = 2.3 eV on Co and 1.7 eV on Mn)", "starting_structure": "a calculated one from the Alexandria database"}, "values": {"curie_temperature_K": 14, "mean_field_temperature_K": 37, "curie_weiss_temperature_K": 37, "model_keeps_the_order": true, "magnon_bandwidth_meV": 11, "mean_spins_with_what_they_induce_μB": {"Mn1": 3.0, "Mn2": 3.0}, "chief_couplings": [{"pair": "Mn1–Mn2", "distance_Å": 2.82, "neighbours": 1, "J_meV": 2.61}, {"pair": "Mn1–Mn2", "distance_Å": 2.82, "neighbours": 1, "J_meV": 2.49}, {"pair": "Mn1–Mn2", "distance_Å": 2.84, "neighbours": 1, "J_meV": 3.24}, {"pair": "Mn1–Mn2", "distance_Å": 5.64, "neighbours": 1, "J_meV": -1.51}, {"pair": "Mn1–Mn1", "distance_Å": 4.65, "neighbours": 1, "J_meV": 0.33}, {"pair": "Mn1–Mn1", "distance_Å": 4.9, "neighbours": 2, "J_meV": 0.57}, {"pair": "Mn1–Mn1", "distance_Å": 4.9, "neighbours": 2, "J_meV": 0.45}, {"pair": "Mn2–Mn2", "distance_Å": 4.9, "neighbours": 2, "J_meV": 0.83}, {"pair": "Mn2–Mn2", "distance_Å": 4.9, "neighbours": 2, "J_meV": 0.5}, {"pair": "Mn2–Mn2", "distance_Å": 5.79, "neighbours": 2, "J_meV": 0.21}]}, "ground_state": {"method": "r²SCAN+U+rVV10", "program": "dft", "energy_above_hull_meV_per_atom": 58, "magnetic_order": "ferromagnetic", "kind_of_order_is_decided_in_this_method": false}, "notes_on_the_results": {"notes": ["They are fitted to E = −Σ J e·e over pairs of unit vectors, so a positive J favours parallel spins. There are 16 couplings, out to 5.8 Å, which take in those of longer bonds. Of the couplings, 6 are too small to tell from none, and taken as none. The fit has no separate term for 3 bonds within that reach, the shortest at 5.66 Å, so their couplings are either missing or taken in by others. The fit misses the energies by 0.13 meV per spin, where those energies span 7.9 meV per spin. So large a misfit could hide weak couplings that matter, so the results are rough.", "All of one atom's couplings add up to: Mn1 +9.21, Mn2 +9.90 meV.", "In the model this order is stable against every small turn, so no spiral, canting or other order lies lower.", "In one direction its order has next to no stiffness, since its layers or chains are hardly coupled or since couplings cancel, and a lone layer or chain of such spins never quite orders. So the Monte Carlo's figure is only an estimate: the temperature at which the order spreads across the finite sample that was simulated, or across one of its layers. Whether and where the real crystal orders would depend on its anisotropy and on quantum fluctuations, which are left out.", "The magnons are from linear spin-wave theory without anisotropy, and some spins twist almost freely, at least in one direction, so no stiffness is given for the long waves.", "The remaining notes are on the crystal's structure and ground state.", "The magnetic order is undecided, since the lowest states are too close to rank with confidence."]}, "run_times": {"this_property": ["r²SCAN+U+rVV10 single point, 22 runs (spin-polarised): from 11 s (19 atoms, 50 k-points) to 61 s (38 atoms, 24 k-points) on 16 vCPUs (AMD EPYC), summing to 15 min.", "UppASD, classical Heisenberg Monte Carlo temperature scan with the model's ground state and spin waves (4 spins and 19 couplings per cell, supercells of some thousands of spins): 74 s on 16 vCPUs (AMD EPYC).", "Together these used 4.3 vCPU-hours."]}}